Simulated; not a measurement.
{"formula": "URuS3", "space_group": "Pnma", "property": "magnetic ground state among collinear orders", "method": {"name": "r²SCAN", "program": "dft", "known_error": "On compounds of Ce, Yb and the actinides in our tests, it told rightly whether a magnet has a net moment or is an antiferromagnet in 29 of 41, and gave moments to 30 of 43 that have no magnetic order."}, "notes": ["The moments are spins alone, and a site's is that within a sphere whose radius is about 0.4 of its atom's shortest bond.", "A label such as S1 counts that element's sites, in the structure's order.", "The values with spin–orbit coupling rest on a further run, with no atom moved and the spins started along c. All the others leave it out.", "A partly filled 5f shell has several states in r²SCAN, and a calculation can end in one that is up to 0.1 eV per atom above the lowest, with another gap and another ranking of the magnetic orders.", "The moments on uranium are the spins alone, without the orbital moment, which opposes the spin and is usually as large or larger. The real moments on uranium, and their order, may be quite different, or they may vanish.", "The fillings of the 5f orbitals in these states weren't compared, so some of the difference between them may not be a coupling of the spins.", "r²SCAN puts the filled 5f levels of uranium too high and the empty ones too low, so the real gap may be much wider than r²SCAN's."], "caution": "Some of these results are doubtful; see the notes after them.", "structure": {"cell": {"a": 6.942, "b": 8.845, "c": 5.969}, "sites": [["U", "4c", 0.1166, 0.25, 0.4335], ["Ru", "4a", 0, 0, 0], ["S", "4c", 0.4563, 0.25, 0.6456], ["S", "8d", 0.1846, 0.5567, 0.6568]], "relaxed_in": "r²SCAN", "starting_structure": "a calculated one from the Materials Project"}, "values": {"magnetic_order": "antiferromagnetic", "kind_of_order_is_decided_in_this_method": true, "net_moment_μB_per_formula_unit": 0.0, "site_moments_μB": {"U": [1.92, -1.92], "Ru": [0.04, -0.04, 0.0], "S1": [0.04, -0.04], "S2": [0.03, -0.03]}, "with_spin_orbit": {"sizes_of_spin_moments_μB": {"U": 1.78}}, "without_it_on_the_same_k_points": {"sizes_of_spin_moments_μB": {"U": 1.92}}, "list_of_orders": [{"order": "the ground state's order (spins opposed in none of the U–U pairs at 4.11 Å, half at 4.77 Å, none at 5.12 Å, half at 5.64 Å and none at 5.99 Å)", "energy_meV_per_magnetic_atom": -45}, {"order": "spins opposed in none of the U–U pairs at 4.11 Å, half at 4.77 Å, all at 5.12 Å, half at 5.64 Å and all at 5.99 Å", "energy_meV_per_magnetic_atom": -41}, {"order": "spins opposed in half of the U–U pairs at 4.11 Å, half at 4.77 Å, half at 5.12 Å, half at 5.64 Å and none at 5.99 Å", "energy_meV_per_magnetic_atom": -37}, {"order": "spins opposed in half of the U–U pairs at 4.11 Å, half at 4.77 Å, half at 5.12 Å, half at 5.64 Å and all at 5.99 Å", "energy_meV_per_magnetic_atom": -37}, {"order": "parallel spins", "energy_meV_per_magnetic_atom": 0}, {"order": "spins opposed in all of the U–U pairs at 4.11 Å, none at 4.77 Å, all at 5.12 Å, all at 5.64 Å and none at 5.99 Å", "energy_meV_per_magnetic_atom": 30}]}, "ground_state": {"method": "r²SCAN", "program": "dft", "energy_above_hull_meV_per_atom": 4}, "notes_on_the_results": {"notes": ["By their coarse meshes of k-points, the list's energies can be several meV off.", "Spins are parallel out to 4.10 Å, and opposed in half of the U–U pairs at 4.78 Å and in none at 5.13 Å. The spins form (010) layers 4.4 Å apart, two up and two down. The pairs that S bridges at over 140° are U–S–U at 5.13 Å (142°), all parallel; and U–S–U at 5.65 Å (153°), half opposed.", "This is the lowest state found from 14 collinear starts. The list's distances and energies, per U, are from rougher runs with fewer k-points, on the structure relaxed from parallel spins. With the two compared states relaxed and with the full k-points, this state lies 48 meV per U below parallel spins. The list leaves out further states, from −33 up.", "The ground state's band edges weren't searched for again with spin–orbit coupling, so its gap with that may be too wide."]}}